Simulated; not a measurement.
{"formula": "Na4Al3Si3O12I", "space_group": "P-43n", "property": "large polarons", "method": {"name": "r²SCAN, by Fröhlich's model and Feynman's solution of it, from the band masses, the Born charges and the vibrations at Γ", "program": "dft", "known_error": "In our tests on six simple semiconductors and halides, the electrons' coupling lay within 20% of the value that follows from measurements in five (listed by Devreese, arXiv:cond-mat/0004497) and was half of it in CuCl (whose measured phonon we took from memory), and holes, edges of d or f bands and compounds of Pb, Bi or Po weren't tested."}, "notes": ["Spin–orbit coupling is left out. Where the edge is made of the p, d or f levels of I, it can change a mass severalfold, and the other values change with the mass.", "Masses are in electron masses, at the polar phonons' energy from each band edge, and α is the Fröhlich coupling. The model leaves out short-range forces, which can trap a carrier whatever its α.", "The remaining notes are on the crystal's structure and ground state.", "The gap in r²SCAN is typically 20 to 30% too narrow, by our tests.", "With spin–orbit coupling a gap in r²SCAN is usually too narrow, so it needn't be nearer the real one than the gap without."], "caution": "The crystal's structure or ground state is in some doubt; see the notes after the results.", "values": {"electron_frohlich_coupling": 2.92, "electron_polaron_binding_meV": 150, "electron_polaron_mass_m_e": 0.84, "hole_frohlich_coupling": null, "hole_polaron_binding_meV": null, "hole_polaron_mass_m_e": null, "mean_longitudinal_polar_phonon_meV": 49}, "structure": {"cell": {"a": 9.007}, "sites": [["Na", "8e", 0.199, 0.199, 0.199], ["Al", "6c", 0.25, 0.5, 0], ["Si", "6d", 0.25, 0, 0.5], ["O", "24i", 0.0519, 0.3584, 0.6514], ["I", "2a", 0, 0, 0]], "relaxed_in": "r²SCAN", "starting_structure": "a measured one from the Crystallography Open Database"}, "ground_state": {"method": "r²SCAN", "program": "dft", "energy_above_hull_meV_per_atom": 0, "magnetic_order": "none"}, "notes_on_the_results": {"notes": ["ε∞ is 2.35 and ε₀ is 5.24, and 1/ε∞ − 1/ε₀, as a mean over directions, is 0.235. The longitudinal polar modes that screen most lie between 13 and 133 meV. One mean stands for them only roughly.", "Electrons, at Γ: the conductivity mass is 0.46, and α uses ⟨√m⟩² = 0.46. Summed over the polar modes, α is 2.92, and with a mean phonon of 49 meV the length √(ħ/2mω) is 13.0 Å. The polaron is bound by 150 meV, and its mass is 0.84.", "Holes, at Γ: their bands are flat in some direction, so they have no mass, and the model doesn't apply.", "The remaining notes are on the crystal's structure and ground state.", "The ground state's band edges weren't searched for again with spin–orbit coupling, so its gap with that may be too wide."]}, "run_times": {"this_property": ["r²SCAN DFPT Γ-point phonons, permittivity and Born charges with their ground state (46 atoms, 3×3×3 k-mesh): 16 min on 16 vCPUs (Intel Xeon).", "r²SCAN single point with band energies (46 atoms, 3×3×3 k-mesh, bands at 49 k-points): 1.8 min on 16 vCPUs (Intel Xeon).", "Together these used 4.6 vCPU-hours."]}}